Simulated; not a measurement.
{"formula": "LaSc2Cu9", "space_group": "P6_3/mmc", "property": "plasma frequency and Fermi velocity", "method": {"name": "r²SCAN", "program": "The DFT code and BoltzTraP2 26.3.1", "known_error": "In our tests on 28 metals, its plasma frequencies missed the measured ones by 13% in the median and were mostly too high, most of all in the magnets Fe and FeSn, at 1.7 and 2.6 times the measured."}, "notes": ["BoltzTraP2 interpolated the bands from 350 irreducible k-points. The sums over the Fermi surface are at 300 K, without spin–orbit coupling. The plasma frequency is Drude's, unscreened. All electrons are taken to have one mean free path λ, which isn't calculated. Correlations that make electrons heavier are left out."], "structure": {"cell": {"a": 5.083, "c": 16.222}, "sites": [["La", "2c", "1/3", "2/3", 0.25], ["Sc", "4f", "1/3", "2/3", 0.0307], ["Cu", "2a", 0, 0, 0], ["Cu", "2b", 0, 0, 0.25], ["Cu", "2d", "1/3", "2/3", 0.75], ["Cu", "12k", 0.1681, 0.3362, 0.6218]], "relaxed_in": "r²SCAN", "starting_structure": "a calculated one from the Alexandria database"}, "values": {"plasma_frequency_eV": 3.66, "rms_fermi_velocity_1e5_m_per_s": 3.38, "resistivity_times_mean_free_path_1e-16_ohm_m2": 13.2, "lowest_plasma_frequency_eV": 3.4, "highest_plasma_frequency_eV": 3.79, "resistivity_times_mean_free_path_along_best_axis_1e-16_ohm_m2": 12.3, "resistivity_times_mean_free_path_along_worst_axis_1e-16_ohm_m2": 15.5}, "ground_state": {"method": "r²SCAN", "program": "dft", "energy_above_hull_meV_per_atom": 33, "magnetic_order": "none"}, "notes_on_the_results": {"notes": ["The plasma frequency is 3.79 eV in the ab plane and 3.40 along c, with a root mean square of 3.66. On their own k-mesh, these sums have 0.68 states per eV and atom at the Fermi level.", "The resistivity times λ is 12.3 × 10⁻¹⁶ Ω m² in the ab plane and 15.5 along c, with a harmonic mean of 13.2."]}, "run_times": {"this_property": ["r²SCAN single point with band energies, 7 runs (24 atoms, 192 k-points): from 20 s (bands at 24 k-points) to 3.5 min (bands at 320 k-points) on 16 vCPUs (Intel Xeon), summing to 11 min.", "BoltzTraP2, band interpolation and Boltzmann transport, 4 runs (24 atoms): from 3 s (15 bands, 24 irreducible k-points) to 6 s (16 bands, 350 irreducible k-points) on 4 vCPUs (AMD EPYC), summing to 18 s.", "Together these used 2.8 vCPU-hours."]}}